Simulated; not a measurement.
{"formula": "YNiRuGa2", "space_group": "I-4m2", "property": "orbital make-up of the electronic states", "method": {"name": "r²SCAN, with Löwdin's projections of the states", "program": "our DFT code", "known_error": "In our tests on 61 crystals, our DFT code and VASP agreed within 0.05 eV on a centre and 1 point on a share nine times in ten, but another choice of orbitals often changes a share by 10 to 60% of itself, and typically moves a centre by 0.1 eV, or by 0.3 for an early metal's d and 0.7 for a metal's p."}, "notes": ["Our DFT code projects the states on free atoms' orbitals, made orthogonal by Löwdin's method, and our own script averages over energy, so counts and shares are approximate.", "A shell's centre is the mean energy of the middle 80% of its filled states, over all its element's atoms, and its marks are the means around their 10% and 90% points. Its count includes its share of the bonds, so a formally empty shell has one too.", "Energies are from the Fermi level, and states are counted down to −12 eV, or −17 for Y 4d, Ga 4s and Ga 4p. A shell may have gaps between its marks, so its centre is a mean and needn't be a level. Weight in a distant band can pull a mark far out, and the centre too.", "Densities of states are of both spins, and are converged to about 5%, except beside narrow peaks and in dips. Those at the Fermi level are averaged over about 0.1 eV, so beside a steep edge they take in its tail.", "The rest of the states lies in shells that aren't named, such as most elements' outer s, or in no orbital, as between the atoms. Most metals' empty p shells aren't projected on, so their neighbours' counts and shares take in part of that weight.", "The d shell of Y is wide enough to take in part of the neighbours' states, so its weight in the filled states and at the Fermi level can be too high."], "structure": {"cell": {"a": 4.128, "c": 9.959}, "sites": [["Y", "2a", 0, 0, 0], ["Ni", "2c", 0, 0.5, 0.25], ["Ru", "2d", 0, 0.5, 0.75], ["Ga", "4e", 0, 0, 0.3726]], "relaxed_in": "r²SCAN", "starting_structure": "a calculated one from the Alexandria database"}, "values": {"filled_shells": {"Y 4d": {"electrons_per_atom": 1.9, "centre_eV": -2.54, "lower_mark_eV": -6.9, "upper_mark_eV": -0.3}, "Ni 3d": {"electrons_per_atom": 8.8, "centre_eV": -1.82, "lower_mark_eV": -3.0, "upper_mark_eV": -1.0}, "Ru 4d": {"electrons_per_atom": 7.5, "centre_eV": -2.12, "lower_mark_eV": -4.2, "upper_mark_eV": -0.7}, "Ga 4s": {"electrons_per_atom": 1.1, "centre_eV": -7.0, "lower_mark_eV": -8.7, "upper_mark_eV": -3.3}, "Ga 4p": {"electrons_per_atom": 2.4, "centre_eV": -2.84, "lower_mark_eV": -6.0, "upper_mark_eV": -0.7}}, "states_at_the_fermi_level_per_eV_per_atom": 0.52, "mean_states_per_eV_per_atom_in_ranges_from_the_fermi_level": {"−1.5 to 0 eV": 1.0, "−0.3 to 0 eV": 0.63, "0 to 0.3 eV": 0.45, "0 to 1.5 eV": 0.56}, "shares_at_the_fermi_level_percent": {"Ru 4d": 31, "Y 4d": 26, "Ga 4p": 25, "Ni 3d": 10, "Ga 4s": 3, "the rest": 6}, "states_at_the_fermi_level_per_eV_per_atom_of_its_element": {"Y 4d": 0.67, "Ni 3d": 0.25, "Ru 4d": 0.81, "Ga 4s": 0.038, "Ga 4p": 0.32}}, "ground_state": {"method": "r²SCAN", "program": "our DFT code", "energy_above_hull_meV_per_atom": 23, "magnetic_order": "none"}, "notes_on_the_results": {"notes": ["Within 1.5 eV of the Fermi level the density of states, per eV and atom and averaged over about 0.1 eV, is highest (1.79) at the lower end of that range. Within 1.5 eV of the Fermi level it is lowest (0.39) at −0.45 eV."]}, "run_times": {"this_property": ["Our DFT code, r²SCAN single point with density of states (5 atoms, 9×9×9 k-mesh, 17×17×17 k-mesh for the density of states): 53 s on 4 vCPUs (AMD EPYC)."]}}